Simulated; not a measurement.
{"film": "amorphous Ga–Zn oxide (Ga:Zn = 1:5)", "defect": "one N in place of an O", "series": "N atoms in place of O in amorphous Ga–Zn oxide (Ga:Zn = 1:5), from site to site", "method": "Plane-wave PAW DFT in our DFT code, at the one k-point (¼, ¼, ¼) and at the film's own fixed lattice. r²SCAN found the structures, with the middle of a smooth cutoff at 330 eV in the searches and then at 540 eV. HSE06, DD-PBE0 and HISS are single points at those structures, at 510 eV. DD-PBE0 has 1/ε∞ = 0.288 of exact exchange, by the film's calculated ε∞, and HISS is a double range-separated hybrid. An even number of electrons was relaxed without spin, and then tested for a lower magnetic state in r²SCAN, but not in the hybrids. \"HSE06, relaxed\" is no single point, but has each structure converged again in HSE06. At each charge DFT relaxed starting structures about the site. Where a first round of those gave a form of the wanted sort, with an even number of electrons, a learned potential proposed more. The lowest form of that sort was taken, which needn't be the lowest in the cell. Where hops were searched, it then settled, step by step, into any lower minimum that it reaches with its charge kept, either over less than 0.2 eV or, if that minimum is no hop away, by a way no higher than its lowest hop. The film wasn't annealed about it. At −1 it's the ion N³⁻ at the chosen O's site, or within 2.5 Å of it. At 0 that N has one hole, and at +1 it's bonded to a neighbouring O, wherever the two then lie. A lone N with two holes, or one that is bonded to several O, wasn't searched. A single hole counts as trapped if two atoms have at least 0.45 of its spin in r²SCAN, by Hirshfeld's moments. r²SCAN tends to spread a hole, and to distort the film too little about it. It may find none where a hybrid would, and the hybrids' single points may bind one too weakly. That, or a missed form, would make the correlation energy U too low. A formation energy has the Fermi level at the same method's conduction edge, counts N from ½N₂ and O from ½O₂ at rest, and has Kumagai and Oba's correction for a charge's images. A level (q/q′) is the Fermi level at which those charges' lowest forms tie. Unless they say otherwise, levels are counted from the same method's conduction edge in the perfect cell, with its atoms at rest, so a positive one is in the band. The valence edge is that cell's highest filled level, and a level under it means that the holes would rather be in the band. Two charges' forms may lie at different places, and what is calculated from both then includes the energy of that move. The edges are from a 2×2×2 mesh through Γ. Electrons that spread over more than a quarter of the atoms are the band's, and give no value. Atoms' charges and spins, lengths and harmonic wavenumbers are r²SCAN's, the last with all but the defect's own atoms held. A free energy adds the ideal gases, those atoms' modes and an O₂'s spin states, less the chosen O's three modes for each O of the film that those atoms include or replace, and no other change in the film's vibrations or edges. To see whether the glass itself had relaxed, each of r²SCAN's forms was undone and relaxed, which can miss a gain. A form one hop away wasn't, and may include one. It's the end of a hop that was recorded, and others may end lower. In, Ga and Zn count as bonded to O, F or N within 2.65, 2.35 and 2.5 Å, and to Cl within 0.35 more. Two anions are bonded within 2.1 Å, or 2.3 with Cl. A metal's count of O leaves out an added O₂. Its bond to O is broken or made if it passes that length by 0.15 Å on both sides. Coordinates are in Å from the middle of the defect's anions, or from the O that has most of a lone hole, as are a form's distances to the chosen site and to other forms. The film's change leaves out any atom that is added or taken out, with its bonds.", "film's_making": "The film is modelled by 7 cubic, periodic and stoichiometric cells of 150 atoms, with no surface and no hydrogen of their own. A learned potential cooled each from a melt, at 30 K/ps from 1,900 to 700 K, at no pressure. Most compositions were cooled more slowly, but those like this one then tend to crystallise. 1 more of this film's cells was dropped for beginning to crystallise. r²SCAN relaxed the cells to zero pressure, though a cube keeps a shear stress of about 1 GPa, and aged them: it put a vacancy (neutral, and +2) or a proton at each O, or a hydride beside each metal atom, relaxed, undid that and relaxed again, and kept any form that was over 0.04 eV lower with no O–O or metal–metal bond. A wider search can still find lower ones. A sputtered or ALD film isn't made so, and its structure may differ.", "known_errors": "At 30 sites of ten such defects in three compositions, r²SCAN's search was repeated with up to twice the starts and other random shakes. Of their 55 forms, 51 kept their energy within 0.05 eV. The other four differed by 0.3 to 0.5 eV (20 to 35% of r²SCAN's mean gap), two each way, so a search can miss a lower form. In cells four times as large, relaxed again in r²SCAN at the lower cutoff and with no new search, 55 formation energies moved by 0.13 eV, and 39 levels by 0.12 (root mean squares; both about 9% of that gap). Those of charged added O, of two holes and of two trapped electrons moved by up to 0.5. At the same structures, 16 r²SCAN levels differed in VASP by 0.04 eV, and 47 formation energies by 0.08 (root mean squares; 3 and 6% of that gap). From each method's conduction edge, 27 two-electron levels of added O, and of N, F or Cl in an O's place, lay on average 0.60 eV higher in r²SCAN than in the RPA with G₀W₀'s edge, and 0.42 higher in HSE06 (20 and 14% of G₀W₀'s gap). DD-PBE0's and HISS's differed from the RPA's by 2 and 4% of it (root mean squares).", "lab_check": "No energy or level of this defect in an amorphous film was compared with a measurement, so those and their trends with composition are unchecked. In crystals, the enthalpies of making Zn₃N₂, GaN and InN from their metals' oxides and N₂, with O₂ given off, were compared with measured ones, at 298 K and with r²SCAN's harmonic modes. HSE06's were 8% too low (0.39 eV for each N; a root mean square), which misses our bar of 0.2 eV, DD-PBE0's 8%, r²SCAN's 6% and HISS's 3%. HSE06's changes between metals were off by 22% of the measured changes, within our bar of 50%. In crystalline ZnO, the (0/−1) level's depth under the conduction edge was compared with a measured optical threshold. HSE06's was 45% too shallow (0.95 eV), which misses our bar of 0.3 eV, r²SCAN's 72%, DD-PBE0's 30% and HISS's 27%, though a threshold can overstate a level's depth. There HSE06 puts most of the neutral form's hole on N, as is observed. The level's change between oxides is unchecked. HSE06's gap of amorphous InGaZnO₄ is 21% under measured ones, and DD-PBE0's and HISS's are 8 to 9% over.", "cell": {"atoms": "Ga12 Zn60 O78", "side_Å": 12.43, "film's_density_g/cm³": 5.27}, "site": "cell 2, site 108 (Zn4), an O that was chosen at random, apart from its cell's others", "that_O_in_the_perfect_film": {"its_metals_(and_how_many_O_each_has)": "Zn at 1.82 Å (3 O), Zn at 2.05 Å (4 O), Zn at 2.12 Å (4 O), Zn at 2.18 Å (4 O)", "Bader_charge_e": -1.25, "electron's_potential_energy_over_the_mean_at_O_eV": -0.17, "atoms_within_3.5_Å_of_it_xyz": "O 0.00 0.00 0.00; Zn 1.75 0.50 0.18; Zn -0.83 -1.71 -0.77; Zn -0.38 0.89 -1.89; Zn -0.44 -1.00 1.89; O -1.84 -1.98 0.90; O -1.45 -0.80 -2.37; O 1.04 -2.22 2.26; O 2.82 0.20 1.76; O 0.32 -3.24 -0.89; O 1.23 0.72 -3.09; O -3.44 0.39 -0.47"}, "cell's_gap_eV": {"r²SCAN": 1.29, "HSE06": 2.49, "DD-PBE0": 3.56, "HISS": 3.38, "HSE06, relaxed": 2.52}, "calculated_static_permittivity_in_the_correction": 11.1, "charges": [{"charge": "+1", "starting_structures": "33, of which 2 shared their charge with a band, or had no bond to hold it", "it_is": "N bonded to an O", "bonds": ["O–N at 1.534 Å"], "its_anions": [{"atom": "O", "its_metals_(and_how_many_O_each_has)": "Zn at 2.01 Å (4 O), Zn at 2.17 Å (4 O)", "Bader_charge_e": -0.85}, {"atom": "N", "its_metals_(and_how_many_O_each_has)": "Zn at 1.87 Å (2 O), Zn at 2.03 Å (3 O), Zn at 2.08 Å (3 O)", "Bader_charge_e": -0.88}], "from_the_chosen_site_Å": 0.93, "film's_change": {"furthest_move": "O by 2.19 Å", "move_over_0.5_Å": "3 O and 4 Zn", "bonds_broken": "4 Zn–O", "bonds_made": "4 Zn–O"}, "atoms_within_3.5_Å_xyz": "O -0.62 0.41 -0.17; N 0.62 -0.41 0.17; Zn -1.94 -0.51 1.04; Zn -0.03 -2.11 -0.83; Zn 0.09 0.50 -2.22; Zn 2.37 0.25 0.03; Zn 0.43 -1.55 1.85; O -1.13 -2.35 0.79; O -0.74 -1.32 -2.52; Ga -1.35 2.61 1.02; O -1.58 1.37 2.35; O 0.03 3.33 0.04", "its_own_atoms'_wavenumbers_cm⁻¹": [768, 630, 399, 364, 300, 264], "highest_filled_Kohn–Sham_level,_where_it's_over_the_valence_edge_and_lies_at_the_defect,_from_the_conduction_edge_eV": {"r²SCAN": -1.14, "HSE06": -2.19, "DD-PBE0": -3.23, "HISS": -3.02, "HSE06, relaxed": -2.06}, "formation_energy_eV": {"r²SCAN": 5.74, "HSE06": 6.05, "DD-PBE0": 6.58, "HISS": 6.73, "HSE06, relaxed": 6.04}, "of_which_the_images'_correction_in_r²SCAN_eV": 0.14, "to_add_for_a_free_energy_eV": {"against": "1 bar of N₂ and 0.2 bar of O₂"}}, {"charge": "0", "starting_structures": "8, of which 1 shared their charge with a band, or had no bond to hold it", "its_anions": [{"atom": "N", "its_metals_(and_how_many_O_each_has)": "Zn at 1.87 Å (2 O), Zn at 2.10 Å (3 O), Zn at 2.11 Å (3 O), Zn at 2.13 Å (3 O)", "Bader_charge_e": -1.12, "spin": 0.75}], "atoms_with_at_least_0.1_of_the_hole's_spin": [{"atom": "N", "its_metals_(and_how_many_O_each_has)": "Zn at 1.87 Å (2 O), Zn at 2.10 Å (3 O), Zn at 2.11 Å (3 O), Zn at 2.13 Å (3 O)", "Bader_charge_e": -1.12, "spin": 0.75, "is_the_defect's_own_atom": true}], "from_the_chosen_site_Å": 0.04, "film's_change": {"furthest_move": "Zn by 0.17 Å"}, "atoms_within_3.5_Å_xyz": "N 0.00 0.00 0.00; Zn 1.75 0.62 0.23; Zn -0.30 0.83 -1.90; Zn -0.40 -1.00 1.81; Zn -0.93 -1.74 -0.80; O -1.86 -2.05 0.89; O -1.46 -0.85 -2.44; O 1.05 -2.26 2.23; O 2.86 0.20 1.76; O 0.30 -3.23 -0.91; O 1.26 0.69 -3.15; O -3.42 0.34 -0.50", "formation_energy_eV": {"r²SCAN": 4.33, "HSE06": 4.46, "DD-PBE0": 4.48, "HISS": 4.56, "HSE06, relaxed": 4.46}}, {"charge": "−1", "starting_structures": "25", "it_is": "a nitride ion", "its_anions": [{"atom": "N", "its_metals_(and_how_many_O_each_has)": "Zn at 1.83 Å (2 O), Zn at 1.96 Å (3 O), Zn at 1.98 Å (3 O), Zn at 1.99 Å (3 O)", "Bader_charge_e": -1.48}], "from_the_chosen_site_Å": 0.08, "film's_change": {"furthest_move": "Zn by 0.54 Å", "move_over_0.5_Å": "2 Zn", "bonds_broken": "2 Zn–O", "bonds_made": "2 Zn–O"}, "atoms_within_3.5_Å_xyz": "N 0.00 0.00 0.00; Zn 1.77 0.42 0.18; Zn -0.28 0.93 -1.70; Zn -0.35 -0.90 1.74; Zn -0.75 -1.67 -0.77; O -1.87 -2.04 0.93; O -1.54 -0.96 -2.43; O 0.97 -2.32 2.23; O 2.85 0.12 1.80; O 1.23 0.68 -3.09; O 0.27 -3.31 -0.94", "its_own_atoms'_wavenumbers_cm⁻¹": [672, 585, 340], "highest_filled_Kohn–Sham_level,_where_it's_over_the_valence_edge_and_lies_at_the_defect,_from_the_conduction_edge_eV": {"r²SCAN": -0.76, "HSE06": -1.72, "DD-PBE0": -2.74, "HISS": -2.43, "HSE06, relaxed": -1.74}, "formation_energy_eV": {"r²SCAN": 3.66, "HSE06": 3.46, "DD-PBE0": 3.06, "HISS": 3.36, "HSE06, relaxed": 3.44}, "of_which_the_images'_correction_in_r²SCAN_eV": 0.13, "to_add_for_a_free_energy_eV": {"against": "1 bar of N₂ and 0.2 bar of O₂", "100 °C": -0.04}}], "between_the_charges'_forms_in_r²SCAN_Å": {"+1 and 0": 0.9, "+1 and −1": 0.9, "0 and −1": 0.1}, "levels_from_the_conduction_edge_eV": {"(+1/−1)": {"r²SCAN": -1.04, "HSE06": -1.3, "DD-PBE0": -1.76, "HISS": -1.68, "HSE06, relaxed": -1.3}, "(+1/0)": {"r²SCAN": -1.41, "HSE06": -1.59, "DD-PBE0": -2.09, "HISS": -2.17, "HSE06, relaxed": -1.58}, "(0/−1)": {"r²SCAN": -0.67, "HSE06": -1.01, "DD-PBE0": -1.42, "HISS": -1.2, "HSE06, relaxed": -1.01}}, "those_levels_over_the_valence_edge_eV": {"(+1/−1)": {"r²SCAN": 0.26, "HSE06": 1.19, "DD-PBE0": 1.8, "HISS": 1.7, "HSE06, relaxed": 1.22}, "(+1/0)": {"r²SCAN": -0.11, "HSE06": 0.9, "DD-PBE0": 1.47, "HISS": 1.22, "HSE06, relaxed": 0.94}, "(0/−1)": {"r²SCAN": 0.63, "HSE06": 1.48, "DD-PBE0": 2.14, "HISS": 2.19, "HSE06, relaxed": 1.51}}, "correlation_energy_U,_the_second_electron's_level_less_the_first's_eV": {"r²SCAN": 0.74, "HSE06": 0.58, "DD-PBE0": 0.68, "HISS": 0.97, "HSE06, relaxed": 0.57}, "stablest_of_these_charges_at_the_conduction_edge,_before_any_hop": {"r²SCAN": "−1", "HSE06": "−1", "DD-PBE0": "−1", "HISS": "−1", "HSE06, relaxed": "−1"}, "those_methods_agree_on_it": true, "formation_energy_of_this_site's_bare_vacancy,_before_any_settling_elsewhere,_by_charge_eV": {"+2": {"r²SCAN": 3.23, "HSE06": 3.67, "DD-PBE0": 4.6, "HISS": 4.61, "HSE06, relaxed": 3.69}, "0": {"r²SCAN": 3.29, "HSE06": 3.16, "DD-PBE0": 3.24, "HISS": 3.59, "HSE06, relaxed": 3.15}}, "energy_of_filling_it_from_½N₂,_with_electrons_at_the_conduction_edge_eV": {"from charge 0 to −1": {"r²SCAN": 0.37, "HSE06": 0.29, "DD-PBE0": -0.17, "HISS": -0.23, "HSE06, relaxed": 0.29}, "from charge +2 to −1": {"r²SCAN": 0.43, "HSE06": -0.22, "DD-PBE0": -1.53, "HISS": -1.24, "HSE06, relaxed": -0.24}}, "notes": ["In r²SCAN the level (+1/0) is under the valence edge, so that charge's holes would rather be in the band."], "note_on_the_runs": "A run of rough relaxations has up to four, with the time of all and the steps of the longest.", "run_times": ["rough r²SCAN relaxations of a search, in our DFT code, 34 runs (150 atoms): 48 to 1,537 s each on 4 vCPUs (AMD EPYC, Intel Xeon).", "relaxations with a learned potential, and not DFT, 2 runs (150 atoms): 5 to 7 s each on one shared H100.", "r²SCAN relaxation and single point, in our DFT code, 4 runs (150 atoms): 182 to 328 s each on 8 vCPUs (AMD EPYC, Intel Xeon).", "single points in HSE06, DD-PBE0, HISS, with the search for lower states, in our DFT code, 4 runs (150 atoms): 37 to 84 s each on one H100.", "HSE06 relaxation and single point, in our DFT code, 4 runs (150 atoms): 20 to 40 s each on one H100.", "r²SCAN force constants by finite differences, in our DFT code, 3 runs (150 atoms): 165 to 771 s each on 8 vCPUs (AMD EPYC, Intel Xeon).", "the molecule N₂ in each method, with its modes, in our DFT code (2 atoms): 271 s on 8 vCPUs (AMD EPYC 9755).", "the molecule O₂ in each method, in our DFT code (2 atoms): 270 s on 8 vCPUs (AMD EPYC).", "single points in r²SCAN, HSE06, DD-PBE0, HISS, with the search for lower states, in our DFT code (150 atoms): 101 s on one H100.", "single points in HSE06, with the search for lower states, in our DFT code (150 atoms): 35 s on one H100."]}